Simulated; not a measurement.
{"formula": "CaMg(AsO4)F", "space_group": "C2/c", "property": "shifts of the vibrations at Γ with pressure", "method": {"name": "harmonic modes at Γ, from force constants by perturbation theory in r²SCAN, in cells with 2% less and more volume, with the shape and atoms relaxed", "program": "The DFT code, with our own scripts for the modes and their slopes", "known_error": "In our tests on 14 insulators without moments, half of 62 measured slopes, all under 10 cm⁻¹ per GPa, were met within 0.4, and nine in ten within 1.1."}, "notes": ["A Grüneisen parameter is −d ln ν/d ln V, and a slope is that times the frequency over the bulk modulus, both at zero pressure and 0 K.", "In our tests, two codes' Grüneisen parameters differed by up to 0.15 for lines above 170 cm⁻¹, and mostly by up to 0.4 for those from 90 to 150, and none under 90 was compared. For a line near 90 cm⁻¹ that pressure softens fast, they were −5.9 and −4.4.", "Polar modes are taken at their transverse frequencies.", "The cell's angles change too, so the axes' changes needn't add up to the volume's.", "The remaining notes are on the crystal's structure and ground state.", "The gap in r²SCAN is typically 20 to 30% too narrow, by our tests."], "values": {"highest_mode_slope_cm-1_per_GPa": 5.1, "highest_mode_gruneisen_parameter": 0.54, "least_gruneisen_parameter_of_modes_from_50_cm-1": -0.4, "modes": [{"frequency_cm-1": 54, "symmetry": "Bg", "allowed_in": "Raman", "gruneisen_parameter": 0.4, "slope_cm-1_per_GPa": 0.2, "kinetic_energy_and_motion": "Ca 61%, O 31%"}, {"frequency_cm-1": 97, "symmetry": "Bu", "allowed_in": "infrared", "gruneisen_parameter": 1.4, "slope_cm-1_per_GPa": 1.5, "kinetic_energy_and_motion": "Ca 75%"}, {"frequency_cm-1": 118, "symmetry": "Bg", "allowed_in": "Raman", "gruneisen_parameter": -0.4, "slope_cm-1_per_GPa": -0.5, "kinetic_energy_and_motion": "As 37%, F 26%, O 22%; shifts AsO₄ groups"}, {"frequency_cm-1": 120, "symmetry": "Ag", "allowed_in": "Raman", "gruneisen_parameter": 2.0, "slope_cm-1_per_GPa": 2.6, "kinetic_energy_and_motion": "As 44%, O 39%, Ca 15%; shifts AsO₄ groups"}, {"frequency_cm-1": 147, "symmetry": "Au", "allowed_in": "infrared", "gruneisen_parameter": 1.5, "slope_cm-1_per_GPa": 2.4, "kinetic_energy_and_motion": "O 69%; turns AsO₄ groups"}, {"frequency_cm-1": 152, "symmetry": "Bg", "allowed_in": "Raman", "gruneisen_parameter": 2.5, "slope_cm-1_per_GPa": 4.1, "kinetic_energy_and_motion": "O 43%, Ca 34%, As 21%"}, {"frequency_cm-1": 162, "symmetry": "Bu", "allowed_in": "infrared", "gruneisen_parameter": 2.4, "slope_cm-1_per_GPa": 4.3, "kinetic_energy_and_motion": "O 58%, Ca 23%; turns AsO₄ groups"}, {"frequency_cm-1": 185, "symmetry": "Bg", "allowed_in": "Raman", "gruneisen_parameter": 1.22, "slope_cm-1_per_GPa": 2.5, "kinetic_energy_and_motion": "O 57%, As 26%, Ca 16%"}, {"frequency_cm-1": 190, "symmetry": "Bu", "allowed_in": "infrared", "gruneisen_parameter": -0.14, "slope_cm-1_per_GPa": -0.3, "kinetic_energy_and_motion": "F 70%"}, {"frequency_cm-1": 216, "symmetry": "Bg", "allowed_in": "Raman", "gruneisen_parameter": 0.29, "slope_cm-1_per_GPa": 0.7, "kinetic_energy_and_motion": "F 67%, As 22%"}, {"frequency_cm-1": 219, "symmetry": "Bu", "allowed_in": "infrared", "gruneisen_parameter": 1.18, "slope_cm-1_per_GPa": 2.8, "kinetic_energy_and_motion": "O 31%, As 19%, Ca 18%"}, {"frequency_cm-1": 232, "symmetry": "Bu", "allowed_in": "infrared", "gruneisen_parameter": 0.95, "slope_cm-1_per_GPa": 2.4, "kinetic_energy_and_motion": "O 26%, Mg 25%, F 17%"}, {"frequency_cm-1": 240, "symmetry": "Bg", "allowed_in": "Raman", "gruneisen_parameter": 2.83, "slope_cm-1_per_GPa": 7.4, "kinetic_energy_and_motion": "Ca 64%, As 22%"}, {"frequency_cm-1": 243, "symmetry": "Ag", "allowed_in": "Raman", "gruneisen_parameter": 1.1, "slope_cm-1_per_GPa": 2.9, "kinetic_energy_and_motion": "Ca 41%, O 27%, As 17%"}, {"frequency_cm-1": 244, "symmetry": "Au", "allowed_in": "infrared", "gruneisen_parameter": 0.83, "slope_cm-1_per_GPa": 2.2, "kinetic_energy_and_motion": "Ca 37%, O 31%, As 17%"}, {"frequency_cm-1": 260, "symmetry": "Ag", "allowed_in": "Raman", "gruneisen_parameter": 1.72, "slope_cm-1_per_GPa": 4.9, "kinetic_energy_and_motion": "O 72%, Ca 23%; turns AsO₄ groups"}, {"frequency_cm-1": 264, "symmetry": "Bg", "allowed_in": "Raman", "gruneisen_parameter": 1.31, "slope_cm-1_per_GPa": 3.8, "kinetic_energy_and_motion": "O 95%; turns AsO₄ groups"}, {"frequency_cm-1": 282, "symmetry": "Bu", "allowed_in": "infrared", "gruneisen_parameter": 0.99, "slope_cm-1_per_GPa": 3.1, "kinetic_energy_and_motion": "Mg 60%, O 21%"}, {"frequency_cm-1": 289, "symmetry": "Bu", "allowed_in": "infrared", "gruneisen_parameter": 1.0, "slope_cm-1_per_GPa": 3.2, "kinetic_energy_and_motion": "O 74%, Mg 18%; turns AsO₄ groups"}, {"frequency_cm-1": 293, "symmetry": "Au", "allowed_in": "infrared", "gruneisen_parameter": 1.0, "slope_cm-1_per_GPa": 3.2, "kinetic_energy_and_motion": "Mg 66%, O 33%"}, {"frequency_cm-1": 319, "symmetry": "Au", "allowed_in": "infrared", "gruneisen_parameter": 1.1, "slope_cm-1_per_GPa": 3.9, "kinetic_energy_and_motion": "Mg 84%"}, {"frequency_cm-1": 329, "symmetry": "Ag", "allowed_in": "Raman", "gruneisen_parameter": 0.83, "slope_cm-1_per_GPa": 3.0, "kinetic_energy_and_motion": "O 69%, F 23%; bends AsO₄ groups"}, {"frequency_cm-1": 329, "symmetry": "Bu", "allowed_in": "infrared", "gruneisen_parameter": 0.97, "slope_cm-1_per_GPa": 3.5, "kinetic_energy_and_motion": "Mg 74%, O 20%"}, {"frequency_cm-1": 337, "symmetry": "Au", "allowed_in": "infrared", "gruneisen_parameter": 0.78, "slope_cm-1_per_GPa": 2.9, "kinetic_energy_and_motion": "F 42%, Ca 33%"}, {"frequency_cm-1": 363, "symmetry": "Ag", "allowed_in": "Raman", "gruneisen_parameter": 1.12, "slope_cm-1_per_GPa": 4.5, "kinetic_energy_and_motion": "O 71%, F 22%; bends AsO₄ groups"}, {"frequency_cm-1": 388, "symmetry": "Au", "allowed_in": "infrared", "gruneisen_parameter": 1.06, "slope_cm-1_per_GPa": 4.5, "kinetic_energy_and_motion": "O 83%; bends AsO₄ groups"}, {"frequency_cm-1": 388, "symmetry": "Ag", "allowed_in": "Raman", "gruneisen_parameter": 0.74, "slope_cm-1_per_GPa": 3.2, "kinetic_energy_and_motion": "O 69%, F 27%; bends AsO₄ groups"}, {"frequency_cm-1": 402, "symmetry": "Bu", "allowed_in": "infrared", "gruneisen_parameter": 0.95, "slope_cm-1_per_GPa": 4.2, "kinetic_energy_and_motion": "O 69%, As 17%; bends AsO₄ groups"}, {"frequency_cm-1": 410, "symmetry": "Au", "allowed_in": "infrared", "gruneisen_parameter": 0.71, "slope_cm-1_per_GPa": 3.2, "kinetic_energy_and_motion": "O 87%; bends AsO₄ groups"}, {"frequency_cm-1": 435, "symmetry": "Bg", "allowed_in": "Raman", "gruneisen_parameter": 0.9, "slope_cm-1_per_GPa": 4.3, "kinetic_energy_and_motion": "O 65%, F 27%; bends AsO₄ groups"}, {"frequency_cm-1": 441, "symmetry": "Au", "allowed_in": "infrared", "gruneisen_parameter": 0.44, "slope_cm-1_per_GPa": 2.1, "kinetic_energy_and_motion": "O 57%, Mg 18%, As 16%; bends AsO₄ groups"}, {"frequency_cm-1": 447, "symmetry": "Bu", "allowed_in": "infrared", "gruneisen_parameter": 0.73, "slope_cm-1_per_GPa": 3.6, "kinetic_energy_and_motion": "O 62%, As 19%; bends AsO₄ groups"}, {"frequency_cm-1": 457, "symmetry": "Bg", "allowed_in": "Raman", "gruneisen_parameter": 0.68, "slope_cm-1_per_GPa": 3.4, "kinetic_energy_and_motion": "O 72%, As 19%; bends AsO₄ groups"}, {"frequency_cm-1": 462, "symmetry": "Ag", "allowed_in": "Raman", "gruneisen_parameter": 0.43, "slope_cm-1_per_GPa": 2.2, "kinetic_energy_and_motion": "O 74%, As 17%; bends AsO₄ groups"}, {"frequency_cm-1": 498, "symmetry": "Bg", "allowed_in": "Raman", "gruneisen_parameter": 1.45, "slope_cm-1_per_GPa": 7.9, "kinetic_energy_and_motion": "F 68%, O 30%; stretches Mg–F"}, {"frequency_cm-1": 521, "symmetry": "Au", "allowed_in": "infrared", "gruneisen_parameter": 1.52, "slope_cm-1_per_GPa": 8.7, "kinetic_energy_and_motion": "Mg 80%; stretches Mg–F"}, {"frequency_cm-1": 593, "symmetry": "Bu", "allowed_in": "infrared", "gruneisen_parameter": 2.06, "slope_cm-1_per_GPa": 13.4, "kinetic_energy_and_motion": "F 58%, Mg 41%; stretches Mg–F"}, {"frequency_cm-1": 799, "symmetry": "Bu", "allowed_in": "infrared", "gruneisen_parameter": 0.6, "slope_cm-1_per_GPa": 5.2, "kinetic_energy_and_motion": "O 80%, As 20%; stretches As–O antisymmetrically"}, {"frequency_cm-1": 803, "symmetry": "Bg", "allowed_in": "Raman", "gruneisen_parameter": 0.6, "slope_cm-1_per_GPa": 5.3, "kinetic_energy_and_motion": "O 81%, As 19%; stretches As–O antisymmetrically"}, {"frequency_cm-1": 807, "symmetry": "Au", "allowed_in": "infrared", "gruneisen_parameter": 0.72, "slope_cm-1_per_GPa": 6.4, "kinetic_energy_and_motion": "O 85%; stretches As–O"}, {"frequency_cm-1": 814, "symmetry": "Ag", "allowed_in": "Raman", "gruneisen_parameter": 0.71, "slope_cm-1_per_GPa": 6.4, "kinetic_energy_and_motion": "O 83%, As 17%; stretches As–O antisymmetrically"}, {"frequency_cm-1": 837, "symmetry": "Bu", "allowed_in": "infrared", "gruneisen_parameter": 0.54, "slope_cm-1_per_GPa": 5.0, "kinetic_energy_and_motion": "O 82%, As 17%; stretches As–O antisymmetrically"}, {"frequency_cm-1": 844, "symmetry": "Ag", "allowed_in": "Raman", "gruneisen_parameter": 0.33, "slope_cm-1_per_GPa": 3.0, "kinetic_energy_and_motion": "O 97%; stretches As–O"}, {"frequency_cm-1": 853, "symmetry": "Au", "allowed_in": "infrared", "gruneisen_parameter": 0.32, "slope_cm-1_per_GPa": 3.0, "kinetic_energy_and_motion": "O 94%; stretches As–O"}, {"frequency_cm-1": 863, "symmetry": "Bg", "allowed_in": "Raman", "gruneisen_parameter": 0.54, "slope_cm-1_per_GPa": 5.1, "kinetic_energy_and_motion": "O 79%, As 19%; stretches As–O antisymmetrically"}], "bulk_modulus_GPa": 91, "percent_change_of_axes_for_1_percent_of_volume": {"a": 0.37, "b": 0.2, "c": 0.45}}, "structure": {"cell": {"a": 6.698, "b": 8.944, "c": 7.066, "beta": 113.42}, "sites": [["Ca", "4e", 0, 0.3322, 0.25], ["Mg", "4a", 0, 0, 0], ["As", "4e", 0, 0.6787, 0.25], ["O", "8f", 0.1133, 0.2151, 0.6203], ["O", "8f", 0.179, 0.438, 0.9231], ["F", "4e", 0, 0.0818, 0.25]], "relaxed_in": "r²SCAN", "starting_structure": "a measured one from the Crystallography Open Database"}, "ground_state": {"method": "r²SCAN", "program": "dft", "energy_above_hull_meV_per_atom": 0, "magnetic_order": "none"}, "notes_on_the_results": {"notes": ["A separate calculation of its harmonic spectrum, by frozen waves, found no imaginary mode at its own wavevectors."]}, "run_times": {"this_property": ["r²SCAN relaxation in a fixed cell, 7 runs (16 atoms, 245 k-points): from 10 s (1 step) to 24 s (5 steps) on 16 vCPUs (AMD EPYC), summing to 2.0 min.", "r²SCAN DFPT Γ-point phonons with their ground state, 3 runs (16 atoms, 48 k-points): 20 to 24 s each on 16 vCPUs (AMD EPYC), summing to 67 s.", "Together these used 50 vCPU-minutes."]}}